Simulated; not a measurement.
{"formula": "HfTaAg", "space_group": "P4/nmm", "property": "relaxed structure and formation energy", "method": {"name": "r²SCAN", "program": "dft", "known_error": "On alloys and other crystals with few anions or none in our tests, it missed measured formation enthalpies by 0.05 eV per atom and volumes by 1.5% on average. Its competing phases and elements may have used any of our builds. Put on one zero, their energies agreed within 0.13 meV per atom in nine of ten, but about one magnetic run in fifty ended in another state."}, "notes": ["A learned potential took the relaxation's first steps, and DFT finished it. No distortion of lower symmetry was looked for, except any that an order of spins or orbitals brings, so the crystal may be unstable against one.", "The values with spin–orbit coupling rest on a further run, with no atom moved. All the others leave it out.", "The hull is built from a list of measured and predicted phases of these elements, in the same method. Most of those were relaxed by a learned potential and then loosely by DFT, which in a few left the potential's cell as it was.", "In our tests the cohesive energies of 22 transition metals missed by 0.4 eV per atom on average, and a compound carries its elements' errors in proportion.", "The states at the Fermi level are averaged over about 0.1 eV.", "The formation energy is relative to hcp Hf, bcc Ta and fcc Ag.", "Our list of phases has no other structure of this formula, so none was compared."], "values": {"formation_energy_eV_per_atom": -0.047, "energy_above_hull_meV_per_atom": 29, "cohesive_energy_eV_per_atom": 5.78, "band_gap_eV": 0.0, "states_at_fermi_level_per_eV_per_atom": 0.79, "unenhanced_sommerfeld_coefficient_mJ_per_K2_per_mol_of_atoms": 1.85, "density_g_per_cm3": 13.74, "volume_Å3_per_atom": 18.82, "magnetic_order": "none", "formation_energy_with_spin_orbit_eV_per_atom": -0.047, "band_gap_with_spin_orbit_eV": 0.0, "states_at_fermi_level_with_spin_orbit_per_eV_per_atom": 0.81, "dimensions_of_bonding": 3, "is_polar": false, "nearest_neighbours_Å": {"Ag–Ag": 2.84, "Ta–Ta": 2.84, "Hf–Ag": 2.91}, "neighbours": {"Hf": "5 Ag (4 at 2.91 and 1 at 3.14 Å), 5 Ta (4 at 2.96 and 1 at 3.21 Å) and 4 Hf at 3.41 Å", "Ta": "8 Ta (4 at 2.84 and 4 at 3.41 Å), 5 Hf (4 at 2.96 and 1 at 3.21 Å) and 1 Ag at 3.35 Å", "Ag": "4 Ag at 2.84 Å, 5 Hf (4 at 2.91 and 1 at 3.14 Å) and 1 Ta at 3.35 Å"}, "lowest_mixture_of_other_formulas": [{"formula": "HfAg", "space_group": "P4/nmm", "share_of_atoms": 0.667, "formation_energy_eV_per_atom": -0.11, "structure_is_from": "the Materials Project"}, {"formula": "Ta", "space_group": "P-42_1m", "share_of_atoms": 0.333, "formation_energy_eV_per_atom": -0.01, "lies_below_the_elements_reference": true, "structure_is_from": "the Materials Project"}], "energy_above_that_mixture_meV_per_atom": 29}, "structure": {"origin_choice": 2, "cell": {"a": 3.411, "c": 9.705}, "sites": [["Hf", "2c", 0.25, 0.25, 0.2458], ["Ta", "2c", 0.25, 0.25, 0.5769], ["Ag", "2c", 0.25, 0.25, 0.9225]], "relaxed_in": "r²SCAN", "before_relaxation": {"source": "a calculated one from the Alexandria database", "space_group": "P4/nmm", "origin_choice": 2, "cell": {"a": 3.428, "c": 9.772}, "sites": [["Hf", "2c", 0.25, 0.25, 0.2472], ["Ta", "2c", 0.25, 0.25, 0.5769], ["Ag", "2c", 0.25, 0.25, 0.9214]]}}, "notes_on_the_results": {"notes": ["No lower state came from starting with parallel or opposed spins."]}, "run_times": {"relaxation_and_ground_state": ["The learned potential PET-MAD, first guess at the structure, which DFT may not use (6 atoms): 15 s on 4 vCPUs (AMD EPYC).", "r²SCAN single point, 10 runs: from 8 s (6 atoms, 300 k-points, light settings) to 32 s (12 atoms, 150 k-points, spin-polarised, light settings) on 4 vCPUs (Intel Xeon), summing to 2.6 min.", "r²SCAN single point (12 atoms, 144 k-points, spin-polarised, light settings): 13 s on 16 vCPUs (AMD EPYC).", "r²SCAN relaxation (6 atoms, 324 k-points, 5 steps): 18 s on 4 vCPUs (Intel Xeon).", "r²SCAN relaxation (6 atoms, 768 k-points, 5 steps): 16 s on 16 vCPUs (Intel Xeon).", "r²SCAN single point with band energies (6 atoms, 384 k-points, bands at 196 k-points): 15 s on 4 vCPUs (Intel Xeon).", "r²SCAN single point with density of states (6 atoms, 144 k-points, 1,152-point k-mesh for the density of states): 12 s on 4 vCPUs (Intel Xeon).", "r²SCAN+SOC single point with density of states (6 atoms, 144 k-points, 1,152-point k-mesh for the density of states): 21 s on 16 vCPUs (Intel Xeon).", "Together these used 28 vCPU-minutes."]}}